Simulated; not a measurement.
{"formula": "Sc2NiSi", "space_group": "Amm2", "property": "plasma frequency and Fermi velocity", "method": {"name": "r²SCAN", "program": "The DFT code and BoltzTraP2 26.3.1", "known_error": "In our tests on 28 metals, its plasma frequencies missed the measured ones by 13% in the median and were mostly too high, most of all in the magnets Fe and FeSn, at 1.7 and 2.6 times the measured."}, "notes": ["BoltzTraP2 interpolated the bands from 475 irreducible k-points. The sums over the Fermi surface are at 300 K, without spin–orbit coupling. The plasma frequency is Drude's, unscreened. All electrons are taken to have one mean free path λ, which isn't calculated. Correlations that make electrons heavier are left out."], "values": {"plasma_frequency_eV": 3.36, "rms_fermi_velocity_1e5_m_per_s": 3.8, "resistivity_times_mean_free_path_1e-16_ohm_m2": 17.4, "lowest_plasma_frequency_eV": 1.34, "highest_plasma_frequency_eV": 5.25, "resistivity_times_mean_free_path_along_best_axis_1e-16_ohm_m2": 7.62, "resistivity_times_mean_free_path_along_worst_axis_1e-16_ohm_m2": 79.4}, "structure": {"cell": {"a": 3.969, "b": 3.513, "c": 10.01}, "sites": [["Sc", "2a", 0, 0, 0], ["Sc", "2b", 0.5, 0, 0.2878], ["Ni", "2a", 0, 0, 0.7117], ["Si", "2b", 0.5, 0, 0.5739]], "relaxed_in": "r²SCAN", "starting_structure": "a calculated one from the Alexandria database"}, "ground_state": {"method": "r²SCAN", "program": "dft", "energy_above_hull_meV_per_atom": 55, "magnetic_order": "none"}, "notes_on_the_results": {"notes": ["The plasma frequency is 5.25 eV along b, 2.13 along a and 1.34 along c, with a root mean square of 3.36. On their own k-mesh, these sums have 0.52 states per eV and atom at the Fermi level.", "The resistivity times λ is 7.62 × 10⁻¹⁶ Ω m² along b, 35.4 along a and 79.4 along c, with a harmonic mean of 17.4.", "The remaining notes are on the crystal's structure and ground state.", "Another structure of this formula, one from Alexandria in space group P2_1/m, lies 21 meV per atom below the crystal."]}, "run_times": {"this_property": ["r²SCAN single point with band energies, 3 runs (4 atoms, 648 k-points): from 14 s (bands at 192 k-points) to 19 s (bands at 475 k-points) on 4 vCPUs (AMD EPYC), summing to 47 s.", "BoltzTraP2, band interpolation and Boltzmann transport, 2 runs (4 atoms, 6 bands): 4 s (192 irreducible k-points) and 5 s (475 irreducible k-points) on 4 vCPUs (AMD EPYC).", "Together these used 3.7 vCPU-minutes."]}}